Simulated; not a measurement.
{"material": "amorphous Al₂Zr₂O₇ on GaN", "family": "amorphous insulators on GaN and silicon carbide", "design": {"channel": "GaN", "host": "Zr", "guest": "Al", "share": 0.5, "nitrogen": 0}, "what": "one periodic stack of amorphous Al₂Zr₂O₇ and GaN(0001), with two interfaces", "formula": "Al20Ga120Zr20H18N120O79", "method": "Quenched from the melt with the learned potential PET-MAD, and partly relaxed in r²SCAN with the channel's inner planes held. The barriers use this stack's line-up, HSE06 edges for the channel, and dielectric-dependent PBE0 edges for the vibrating glass. The channel is two mirrored halves, whose backs are capped with hydrogen and face each other across a gap.", "check_against_measurements": {"summary": "Barriers for holes were compared with 18 photoemission values from three groups, mostly of simple oxides on GaN. A change of insulator within one group's values was 0.63 eV off, against 1.03 eV for predicting no change, but among the metal oxides alone it was hardly better than predicting no change. Barriers for electrons failed the same check (1.6 eV off, no better than no change), and oxynitrides, the interface's own dipole and the other properties are unchecked.", "properties": {"barrier for holes": {"bar": "missed, with an error in a change of 0.63 eV, where 0.5 was allowed and predicting no change gives 1.03", "least_change_taken_as_resolved": "0.65 eV"}}, "failed": {"barrier for electrons": "an error in a change of 1.63 eV, against a bar of 0.50 and 1.60 for predicting no change"}}, "known_limit": "Against 12 measured cases on GaN and SiC, ten of this method's conduction edges were within about 0.8 eV, as often high as low. MgO's was about 3 eV too low, and that of an oxide of Al and Ti 1.5 eV too high. So a change in the barrier for electrons between insulators was no better than predicting none.", "caveats": ["By our own rule, a cell is partly crystallised if its cations' strongest Bragg peak is over half a perfect crystal's. Glassy ones have 0.15 to 0.4 of it, and some lie between.", "The hybrid's gaps of these glasses can miss those of real films by about 2 eV either way. Silica's is 9.9 eV against a measured 8.9 (Afanas'ev and Stesmans, 2000), and MgO's barriers on GaN are 2.3 eV for holes and 0.1 for electrons, against a measured 1.2 and 2.8 (Supardan and colleagues, 2019)."], "against_photoemission": "This very pair wasn't compared. In the check's Al₂O₃ on GaN, the insulator's conduction edge over the channel's valence edge is 0.13 eV above the median of 3 series of measurements (whose values span 0.8 eV), and the barrier for holes is within 0.1 eV of the median of 2 series of measurements (whose values span 0.8 eV). In the check's Al₀.₆₄Ti₀.₃₆O₁.₆₈ on GaN, the insulator's conduction edge over the channel's valence edge is 1.55 eV above one group's measured value, and the barrier for holes is 0.66 eV above one group's measured value. In the check's ZrO₂ on GaN, the insulator's conduction edge over the channel's valence edge is 0.32 eV below one group's measured value, and the barrier for holes is 0.75 eV above one group's measured value. This design may miss by another amount.", "quench_ps": 13.8, "partly_crystallised": false, "strongest_bragg_peak_of_the_cations": 0.283, "barriers_ev": {"electrons": 1.65, "holes": 1.531}, "r2scan_gap_at_one_k_point_ev": 2.403, "largest_force_left_ev_angstrom": 0.09, "structure_from_learned_potential": {"lattice_angstrom": [[9.567, 5.524, 0.0], [-9.567, 5.524, 0.0], [0.0, 0.0, 44.786]], "sites_fractional": [["Ga", 0.9988, 0.5058, 0.6268], ["Ga", 0.1649, 0.8381, 0.6273], ["Ga", 0.9983, 0.0047, 0.6259], ["Ga", 0.1653, 0.3402, 0.6249], ["Ga", 0.3338, 0.671, 0.6291], ["Ga", 0.3282, 0.1704, 0.625], ["Ga", 0.501, 0.5049, 0.6266], ["Ga", 0.6662, 0.839, 0.6261], ["Ga", 0.4991, 0.0121, 0.6253], ["Ga", 0.6641, 0.3391, 0.6268], ["Ga", 0.8322, 0.6727, 0.6284], ["Ga", 0.8294, 0.173, 0.6242], ["N", 0.1673, 0.671, 0.6134], ["N", 0.3296, 0.0037, 0.6119], ["N", 0.1625, 0.1721, 0.6111], ["N", 0.3361, 0.5076, 0.6122], ["N", 0.4976, 0.8398, 0.6135], ["N", 0.4974, 0.3362, 0.612], ["N", 0.6668, 0.6723, 0.6127], ["N", 0.8322, 0.0061, 0.6117], ["N", 0.6649, 0.1754, 0.6104], ["N", 0.8332, 0.5067, 0.6128], ["N", 0.9973, 0.8356, 0.6122], ["N", 0.9978, 0.3394, 0.6119], ["Ga", 0.1671, 0.6672, 0.5693], ["Ga", 0.3325, 0.9999, 0.5684], ["Ga", 0.1659, 0.1671, 0.5681], ["Ga", 0.3344, 0.5017, 0.5688], ["Ga", 0.4992, 0.8335, 0.5692], ["Ga", 0.5001, 0.3337, 0.5685], ["Ga", 0.6672, 0.6673, 0.5689], ["Ga", 0.8335, 0.0006, 0.5684], ["Ga", 0.6662, 0.168, 0.5677], ["Ga", 0.8335, 0.5011, 0.5691], ["Ga", 0.9994, 0.8329, 0.5689], ["Ga", 0.9998, 0.3343, 0.5683], ["N", 0.0, 0.5, 0.5542], ["N", 0.1667, 0.8333, 0.5542], ["N", 0.0, 0.0, 0.5542], ["N", 0.1667, 0.3333, 0.5542], ["N", 0.3333, 0.6667, 0.5542], ["N", 0.3333, 0.1667, 0.5542], ["N", 0.5, 0.5, 0.5542], ["N", 0.6667, 0.8333, 0.5542], ["N", 0.5, 0.0, 0.5542], ["N", 0.6667, 0.3333, 0.5542], ["N", 0.8333, 0.6667, 0.5542], ["N", 0.8333, 0.1667, 0.5542], ["Ga", 0.0, 0.5, 0.5105], ["Ga", 0.1667, 0.8333, 0.5105], ["Ga", 0.0, 0.0, 0.5105], ["Ga", 0.1667, 0.3333, 0.5105], ["Ga", 0.3333, 0.6667, 0.5105], ["Ga", 0.3333, 0.1667, 0.5105], ["Ga", 0.5, 0.5, 0.5105], ["Ga", 0.6667, 0.8333, 0.5105], ["Ga", 0.5, 0.0, 0.5105], ["Ga", 0.6667, 0.3333, 0.5105], ["Ga", 0.8333, 0.6667, 0.5105], ["Ga", 0.8333, 0.1667, 0.5105], ["N", 0.1667, 0.6667, 0.4962], ["N", 0.3333, 1.0, 0.4962], ["N", 0.1667, 0.1667, 0.4962], ["N", 0.3333, 0.5, 0.4962], ["N", 0.5, 0.8333, 0.4962], ["N", 0.5, 0.3333, 0.4962], ["N", 0.6667, 0.6667, 0.4962], ["N", 0.8333, 1.0, 0.4962], ["N", 0.6667, 0.1667, 0.4962], ["N", 0.8333, 0.5, 0.4962], ["N", 0.0, 0.8333, 0.4962], ["N", 1.0, 0.3333, 0.4962], ["Ga", 0.1667, 0.6667, 0.4525], ["Ga", 0.3333, 1.0, 0.4525], ["Ga", 0.1667, 0.1667, 0.4525], ["Ga", 0.3333, 0.5, 0.4525], ["Ga", 0.5, 0.8333, 0.4525], ["Ga", 0.5, 0.3333, 0.4525], ["Ga", 0.6667, 0.6667, 0.4525], ["Ga", 0.8333, 1.0, 0.4525], ["Ga", 0.6667, 0.1667, 0.4525], ["Ga", 0.8333, 0.5, 0.4525], ["Ga", 0.0, 0.8333, 0.4525], ["Ga", 1.0, 0.3333, 0.4525], ["N", 0.0, 0.5, 0.4382], ["N", 0.1667, 0.8333, 0.4382], ["N", 0.0, 0.0, 0.4382], ["N", 0.1667, 0.3333, 0.4382], ["N", 0.3333, 0.6667, 0.4382], ["N", 0.3333, 0.1667, 0.4382], ["N", 0.5, 0.5, 0.4382], ["N", 0.6667, 0.8333, 0.4382], ["N", 0.5, 0.0, 0.4382], ["N", 0.6667, 0.3333, 0.4382], ["N", 0.8333, 0.6667, 0.4382], ["N", 0.8333, 0.1667, 0.4382], ["Ga", 0.0, 0.5, 0.3945], ["Ga", 0.1667, 0.8333, 0.3945], ["Ga", 0.0, 0.0, 0.3945], ["Ga", 0.1667, 0.3333, 0.3945], ["Ga", 0.3333, 0.6667, 0.3945], ["Ga", 0.3333, 0.1667, 0.3945], ["Ga", 0.5, 0.5, 0.3945], ["Ga", 0.6667, 0.8333, 0.3945], ["Ga", 0.5, 0.0, 0.3945], ["Ga", 0.6667, 0.3333, 0.3945], ["Ga", 0.8333, 0.6667, 0.3945], ["Ga", 0.8333, 0.1667, 0.3945], ["N", 0.1667, 0.6667, 0.3802], ["N", 0.3333, 1.0, 0.3802], ["N", 0.1667, 0.1667, 0.3802], ["N", 0.3333, 0.5, 0.3802], ["N", 0.5, 0.8333, 0.3802], ["N", 0.5, 0.3333, 0.3802], ["N", 0.6667, 0.6667, 0.3802], ["N", 0.8333, 1.0, 0.3802], ["N", 0.6667, 0.1667, 0.3802], ["N", 0.8333, 0.5, 0.3802], ["N", 0.0, 0.8333, 0.3802], ["N", 1.0, 0.3333, 0.3802], ["H", 0.3333, 1.0, 0.3575], ["H", 0.1667, 0.1667, 0.3575], ["H", 0.3333, 0.5, 0.3575], ["H", 0.5, 0.8333, 0.3575], ["H", 0.6667, 0.6667, 0.3575], ["H", 0.6667, 0.1667, 0.3575], ["H", 0.8333, 0.5, 0.3575], ["H", 0.0, 0.8333, 0.3575], ["H", 1.0, 0.3333, 0.3575], ["Ga", 0.9997, 0.4986, 0.0005], ["Ga", 0.1677, 0.8278, 0.0001], ["Ga", 0.0004, 0.9994, 0.0069], ["Ga", 0.1737, 0.336, 0.9961], ["Ga", 0.3347, 0.6639, 0.0016], ["Ga", 0.3353, 0.1655, 0.9989], ["Ga", 0.5032, 0.5032, 0.999], ["Ga", 0.6651, 0.8308, 0.999], ["Ga", 0.4991, 0.9993, 0.9999], ["Ga", 0.6663, 0.3294, 0.0009], ["Ga", 0.828, 0.6621, 0.9992], ["Ga", 0.8318, 0.166, 0.9976], ["N", 0.1656, 0.6633, 0.0155], ["N", 0.331, 0.9983, 0.0142], ["N", 0.1682, 0.1661, 0.0138], ["N", 0.3355, 0.4973, 0.0148], ["N", 0.5015, 0.8344, 0.0141], ["N", 0.4999, 0.3327, 0.0137], ["N", 0.6672, 0.6669, 0.0148], ["N", 0.8327, 0.9995, 0.0135], ["N", 0.6669, 0.1636, 0.0149], ["N", 0.8329, 0.4991, 0.0146], ["N", 0.9987, 0.8296, 0.0131], ["N", 0.0027, 0.3305, 0.012], ["Ga", 0.1666, 0.6659, 0.0583], ["Ga", 0.3334, 0.0003, 0.0577], ["Ga", 0.1691, 0.1693, 0.058], ["Ga", 0.3338, 0.4993, 0.0577], ["Ga", 0.5003, 0.8337, 0.0577], ["Ga", 0.5002, 0.3336, 0.0574], ["Ga", 0.6663, 0.6661, 0.0578], ["Ga", 0.8312, 1.0, 0.0581], ["Ga", 0.6668, 0.1662, 0.0579], ["Ga", 0.8333, 0.4997, 0.0579], ["Ga", 0.9999, 0.831, 0.0582], ["Ga", 0.0009, 0.3326, 0.0566], ["N", 0.0, 0.5, 0.0723], ["N", 0.1667, 0.8333, 0.0723], ["N", 0.0, 0.0, 0.0723], ["N", 0.1667, 0.3333, 0.0723], ["N", 0.3333, 0.6667, 0.0723], ["N", 0.3333, 0.1667, 0.0723], ["N", 0.5, 0.5, 0.0723], ["N", 0.6667, 0.8333, 0.0723], ["N", 0.5, 0.0, 0.0723], ["N", 0.6667, 0.3333, 0.0723], ["N", 0.8333, 0.6667, 0.0723], ["N", 0.8333, 0.1667, 0.0723], ["Ga", 0.0, 0.5, 0.116], ["Ga", 0.1667, 0.8333, 0.116], ["Ga", 0.0, 0.0, 0.116], ["Ga", 0.1667, 0.3333, 0.116], ["Ga", 0.3333, 0.6667, 0.116], ["Ga", 0.3333, 0.1667, 0.116], ["Ga", 0.5, 0.5, 0.116], ["Ga", 0.6667, 0.8333, 0.116], ["Ga", 0.5, 0.0, 0.116], ["Ga", 0.6667, 0.3333, 0.116], ["Ga", 0.8333, 0.6667, 0.116], ["Ga", 0.8333, 0.1667, 0.116], ["N", 0.1667, 0.6667, 0.1303], ["N", 0.3333, 1.0, 0.1303], ["N", 0.1667, 0.1667, 0.1303], ["N", 0.3333, 0.5, 0.1303], ["N", 0.5, 0.8333, 0.1303], ["N", 0.5, 0.3333, 0.1303], ["N", 0.6667, 0.6667, 0.1303], ["N", 0.8333, 1.0, 0.1303], ["N", 0.6667, 0.1667, 0.1303], ["N", 0.8333, 0.5, 0.1303], ["N", 0.0, 0.8333, 0.1303], ["N", 1.0, 0.3333, 0.1303], ["Ga", 0.1667, 0.6667, 0.174], ["Ga", 0.3333, 1.0, 0.174], ["Ga", 0.1667, 0.1667, 0.174], ["Ga", 0.3333, 0.5, 0.174], ["Ga", 0.5, 0.8333, 0.174], ["Ga", 0.5, 0.3333, 0.174], ["Ga", 0.6667, 0.6667, 0.174], ["Ga", 0.8333, 1.0, 0.174], ["Ga", 0.6667, 0.1667, 0.174], ["Ga", 0.8333, 0.5, 0.174], ["Ga", 0.0, 0.8333, 0.174], ["Ga", 1.0, 0.3333, 0.174], ["N", 0.0, 0.5, 0.1883], ["N", 0.1667, 0.8333, 0.1883], ["N", 0.0, 0.0, 0.1883], ["N", 0.1667, 0.3333, 0.1883], ["N", 0.3333, 0.6667, 0.1883], ["N", 0.3333, 0.1667, 0.1883], ["N", 0.5, 0.5, 0.1883], ["N", 0.6667, 0.8333, 0.1883], ["N", 0.5, 0.0, 0.1883], ["N", 0.6667, 0.3333, 0.1883], ["N", 0.8333, 0.6667, 0.1883], ["N", 0.8333, 0.1667, 0.1883], ["Ga", 0.0, 0.5, 0.232], ["Ga", 0.1667, 0.8333, 0.232], ["Ga", 0.0, 0.0, 0.232], ["Ga", 0.1667, 0.3333, 0.232], ["Ga", 0.3333, 0.6667, 0.232], ["Ga", 0.3333, 0.1667, 0.232], ["Ga", 0.5, 0.5, 0.232], ["Ga", 0.6667, 0.8333, 0.232], ["Ga", 0.5, 0.0, 0.232], ["Ga", 0.6667, 0.3333, 0.232], ["Ga", 0.8333, 0.6667, 0.232], ["Ga", 0.8333, 0.1667, 0.232], ["N", 0.1667, 0.6667, 0.2463], ["N", 0.3333, 1.0, 0.2463], ["N", 0.1667, 0.1667, 0.2463], ["N", 0.3333, 0.5, 0.2463], ["N", 0.5, 0.8333, 0.2463], ["N", 0.5, 0.3333, 0.2463], ["N", 0.6667, 0.6667, 0.2463], ["N", 0.8333, 1.0, 0.2463], ["N", 0.6667, 0.1667, 0.2463], ["N", 0.8333, 0.5, 0.2463], ["N", 0.0, 0.8333, 0.2463], ["N", 1.0, 0.3333, 0.2463], ["H", 0.3333, 1.0, 0.269], ["H", 0.1667, 0.1667, 0.269], ["H", 0.3333, 0.5, 0.269], ["H", 0.5, 0.8333, 0.269], ["H", 0.6667, 0.6667, 0.269], ["H", 0.6667, 0.1667, 0.269], ["H", 0.8333, 0.5, 0.269], ["H", 0.0, 0.8333, 0.269], ["H", 1.0, 0.3333, 0.269], ["O", 0.3182, 0.0489, 0.7145], ["Al", 0.2925, 0.0242, 0.7541], ["Zr", 0.9894, 0.169, 0.7354], ["O", 0.0009, 0.9926, 0.6665], ["O", 0.1509, 0.165, 0.7115], ["O", 0.5722, 0.0188, 0.7867], ["O", 0.425, 0.7141, 0.7391], ["O", 0.8021, 0.5024, 0.7138], ["O", 0.8364, 0.5026, 0.8451], ["O", 0.2654, 0.4639, 0.7152], ["O", 0.4991, 0.393, 0.7179], ["Zr", 0.7821, 0.7924, 0.768], ["O", 0.7073, 0.3222, 0.9052], ["Zr", 0.3203, 0.3372, 0.6914], ["O", 0.3435, 0.8902, 0.7548], ["O", 0.9915, 0.0421, 0.8673], ["O", 0.4886, 0.0185, 0.9591], ["O", 0.9095, 0.9433, 0.8044], ["O", 0.7653, 0.5916, 0.902], ["Zr", 0.0384, 0.8654, 0.8173], ["Al", 0.478, 0.0675, 0.7025], ["O", 0.3261, 0.8193, 0.9113], ["O", 0.2177, 0.5327, 0.9038], ["O", 0.1601, 0.8512, 0.6682], ["Al", 0.3634, 0.3413, 0.9436], ["Zr", 0.1939, 0.3842, 0.801], ["O", 0.2978, 0.1676, 0.6656], ["Zr", 0.4261, 0.4622, 0.8679], ["O", 0.1914, 0.5407, 0.7737], ["Zr", 0.1692, 0.722, 0.7712], ["O", 0.6197, 0.9659, 0.9016], ["O", 0.1926, 0.5206, 0.8386], ["O", 0.4442, 0.3662, 0.9067], ["Zr", 0.6978, 0.4954, 0.8181], ["O", 0.3813, 0.4543, 0.7716], ["O", 0.82, 0.6693, 0.6707], ["Al", 0.4787, 0.3787, 0.7574], ["Zr", 0.6512, 0.1382, 0.9323], ["O", 0.6842, 0.3231, 0.96], ["O", 0.0003, 0.5052, 0.6696], ["O", 0.1903, 0.0616, 0.8325], ["O", 0.0292, 0.8711, 0.71], ["O", 0.1781, 0.3704, 0.6653], ["O", 0.4384, 0.0315, 0.8338], ["Al", 0.145, 0.4867, 0.6903], ["O", 0.6149, 0.2875, 0.8043], ["O", 0.5082, 0.3159, 0.8563], ["O", 0.3169, 0.6455, 0.9617], ["O", 0.7982, 0.1453, 0.9574], ["Zr", 0.6984, 0.2136, 0.7705], ["O", 0.211, 0.3298, 0.9571], ["Al", 0.6598, 0.5076, 0.6905], ["O", 0.721, 0.0133, 0.8358], ["Zr", 0.8417, 0.8753, 0.699], ["Zr", 0.803, 0.0299, 0.8795], ["O", 0.68, 0.8657, 0.6671], ["O", 0.9882, 0.3434, 0.713], ["O", 0.845, 0.4105, 0.7703], ["Zr", 0.4089, 0.1771, 0.8215], ["O", 0.1352, 0.9629, 0.9102], ["O", 0.5086, 0.6608, 0.8965], ["Al", 0.821, 0.5382, 0.7539], ["Zr", 0.0145, 0.6927, 0.6991], ["Zr", 0.2995, 0.9869, 0.9314], ["O", 0.5106, 0.499, 0.9574], ["O", 0.53, 0.0593, 0.6654], ["O", 0.3079, 0.3276, 0.8279], ["O", 0.7333, 0.7031, 0.7245], ["O", 0.8985, 0.2265, 0.89], ["O", 0.8056, 0.6423, 0.9579], ["O", 0.142, 0.7334, 0.8166], ["O", 0.3937, 0.1948, 0.7706], ["O", 0.0236, 0.2245, 0.8265], ["O", 0.6347, 0.8247, 0.7763], ["O", 0.5069, 0.9227, 0.7074], ["Al", 0.5274, 0.9401, 0.8248], ["O", 0.4628, 0.1123, 0.9054], ["Al", 0.9863, 0.9078, 0.8896], ["O", 0.3205, 0.6572, 0.6704], ["O", 0.3917, 0.7752, 0.8011], ["Al", 0.4911, 0.8513, 0.7675], ["Al", 0.3651, 0.7491, 0.7049], ["O", 0.8567, 0.6861, 0.7968], ["Zr", 0.6661, 0.6866, 0.9287], ["O", 0.653, 0.4994, 0.769], ["Al", 0.8697, 0.0799, 0.8086], ["Al", 0.3214, 0.5429, 0.7496], ["Zr", 0.0773, 0.4086, 0.8775], ["Al", 0.5398, 0.2829, 0.8932], ["O", 0.3407, 0.1736, 0.9569], ["O", 0.1153, 0.246, 0.7699], ["O", 0.9122, 0.9591, 0.7436], ["Zr", 0.8122, 0.3269, 0.6943], ["O", 0.9959, 0.6731, 0.7473], ["O", 0.5772, 0.5615, 0.8379], ["O", 0.1775, 0.8169, 0.9592], ["O", 0.6657, 0.8088, 0.9588], ["O", 0.8443, 0.1542, 0.7752], ["Zr", 0.8233, 0.4893, 0.9347], ["Al", 0.8961, 0.6105, 0.8758], ["Al", 0.4616, 0.8011, 0.8937], ["O", 0.5097, 0.4907, 0.6677], ["O", 0.6391, 0.1942, 0.723], ["Al", 0.2773, 0.7034, 0.8317], ["O", 0.9949, 0.5155, 0.959], ["O", 0.9907, 0.5572, 0.8997], ["Zr", 0.1839, 0.6459, 0.9351], ["O", 0.6805, 0.3721, 0.6678], ["O", 0.8185, 0.8677, 0.9036], ["O", 0.8005, 0.0398, 0.7092], ["O", 0.4269, 0.8025, 0.855], ["O", 0.2003, 0.3179, 0.8761], ["Al", 0.1381, 0.1802, 0.8485], ["O", 0.7959, 0.1794, 0.6648], ["Al", 0.161, 0.0175, 0.688], ["O", 0.1491, 0.9173, 0.7775], ["O", 0.1792, 0.6607, 0.7132], ["O", 0.9766, 0.785, 0.8622], ["Al", 0.6659, 0.0063, 0.683]]}, "structure_after_r2scan": {"lattice_angstrom": [[9.567, 5.524, 0.0], [-9.567, 5.524, 0.0], [0.0, 0.0, 44.786]], "sites_fractional": [["Ga", 0.9999, 0.5036, 0.6269], ["Ga", 0.1661, 0.8359, 0.6274], ["Ga", 0.9996, 0.0026, 0.6262], ["Ga", 0.1664, 0.3381, 0.625], ["Ga", 0.3343, 0.6687, 0.6293], ["Ga", 0.3296, 0.1682, 0.6252], ["Ga", 0.5019, 0.5029, 0.6268], ["Ga", 0.6673, 0.8366, 0.6261], ["Ga", 0.5005, 0.0102, 0.6255], ["Ga", 0.6653, 0.3372, 0.6267], ["Ga", 0.8337, 0.6707, 0.6283], ["Ga", 0.8303, 0.1704, 0.6242], ["N", 0.1682, 0.669, 0.6135], ["N", 0.3309, 0.0019, 0.6121], ["N", 0.1638, 0.1702, 0.6114], ["N", 0.3371, 0.506, 0.6124], ["N", 0.4986, 0.8378, 0.6137], ["N", 0.4984, 0.3345, 0.6121], ["N", 0.6679, 0.6701, 0.6128], ["N", 0.8335, 0.0041, 0.6118], ["N", 0.666, 0.1737, 0.6105], ["N", 0.8345, 0.505, 0.6128], ["N", 0.9987, 0.834, 0.6123], ["N", 0.9989, 0.3376, 0.6121], ["Ga", 0.1673, 0.6671, 0.5694], ["Ga", 0.3327, 0.9998, 0.5685], ["Ga", 0.166, 0.1669, 0.5682], ["Ga", 0.3346, 0.5016, 0.5689], ["Ga", 0.4992, 0.8333, 0.5693], ["Ga", 0.5, 0.3335, 0.5686], ["Ga", 0.6673, 0.6669, 0.5689], ["Ga", 0.8338, 0.0004, 0.5684], ["Ga", 0.6663, 0.1679, 0.5678], ["Ga", 0.8337, 0.501, 0.5691], ["Ga", 0.9996, 0.8328, 0.5689], ["Ga", 1.0, 0.3342, 0.5684], ["N", 0.0, 0.5, 0.5542], ["N", 0.1667, 0.8333, 0.5542], ["N", 0.0, 0.0, 0.5542], ["N", 0.1667, 0.3333, 0.5542], ["N", 0.3333, 0.6667, 0.5542], ["N", 0.3333, 0.1667, 0.5542], ["N", 0.5, 0.5, 0.5542], ["N", 0.6667, 0.8333, 0.5542], ["N", 0.5, 0.0, 0.5542], ["N", 0.6667, 0.3333, 0.5542], ["N", 0.8333, 0.6667, 0.5542], ["N", 0.8333, 0.1667, 0.5542], ["Ga", 0.0, 0.5, 0.5105], ["Ga", 0.1667, 0.8333, 0.5105], ["Ga", 0.0, 0.0, 0.5105], ["Ga", 0.1667, 0.3333, 0.5105], ["Ga", 0.3333, 0.6667, 0.5105], ["Ga", 0.3333, 0.1667, 0.5105], ["Ga", 0.5, 0.5, 0.5105], ["Ga", 0.6667, 0.8333, 0.5105], ["Ga", 0.5, 0.0, 0.5105], ["Ga", 0.6667, 0.3333, 0.5105], ["Ga", 0.8333, 0.6667, 0.5105], ["Ga", 0.8333, 0.1667, 0.5105], ["N", 0.1667, 0.6667, 0.4962], ["N", 0.3333, 1.0, 0.4962], ["N", 0.1667, 0.1667, 0.4962], ["N", 0.3333, 0.5, 0.4962], ["N", 0.5, 0.8333, 0.4962], ["N", 0.5, 0.3333, 0.4962], ["N", 0.6667, 0.6667, 0.4962], ["N", 0.8333, 1.0, 0.4962], ["N", 0.6667, 0.1667, 0.4962], ["N", 0.8333, 0.5, 0.4962], ["N", 0.0, 0.8333, 0.4962], ["N", 1.0, 0.3333, 0.4962], ["Ga", 0.1667, 0.6667, 0.4525], ["Ga", 0.3333, 1.0, 0.4525], ["Ga", 0.1667, 0.1667, 0.4525], ["Ga", 0.3333, 0.5, 0.4525], ["Ga", 0.5, 0.8333, 0.4525], ["Ga", 0.5, 0.3333, 0.4525], ["Ga", 0.6667, 0.6667, 0.4525], ["Ga", 0.8333, 1.0, 0.4525], ["Ga", 0.6667, 0.1667, 0.4525], ["Ga", 0.8333, 0.5, 0.4525], ["Ga", 0.0, 0.8333, 0.4525], ["Ga", 1.0, 0.3333, 0.4525], ["N", 0.0, 0.5, 0.4382], ["N", 0.1667, 0.8333, 0.4382], ["N", 0.0, 0.0, 0.4382], ["N", 0.1667, 0.3333, 0.4382], ["N", 0.3333, 0.6667, 0.4382], ["N", 0.3333, 0.1667, 0.4382], ["N", 0.5, 0.5, 0.4382], ["N", 0.6667, 0.8333, 0.4382], ["N", 0.5, 0.0, 0.4382], ["N", 0.6667, 0.3333, 0.4382], ["N", 0.8333, 0.6667, 0.4382], ["N", 0.8333, 0.1667, 0.4382], ["Ga", 0.0, 0.5, 0.3945], ["Ga", 0.1667, 0.8333, 0.3945], ["Ga", 0.0, 0.0, 0.3945], ["Ga", 0.1667, 0.3333, 0.3945], ["Ga", 0.3333, 0.6667, 0.3945], ["Ga", 0.3333, 0.1667, 0.3945], ["Ga", 0.5, 0.5, 0.3945], ["Ga", 0.6667, 0.8333, 0.3945], ["Ga", 0.5, 0.0, 0.3945], ["Ga", 0.6667, 0.3333, 0.3945], ["Ga", 0.8333, 0.6667, 0.3945], ["Ga", 0.8333, 0.1667, 0.3945], ["N", 0.1667, 0.6667, 0.3802], ["N", 0.3333, 1.0, 0.3802], ["N", 0.1667, 0.1667, 0.3802], ["N", 0.3333, 0.5, 0.3802], ["N", 0.5, 0.8333, 0.3802], ["N", 0.5, 0.3333, 0.3802], ["N", 0.6667, 0.6667, 0.3802], ["N", 0.8333, 1.0, 0.3802], ["N", 0.6667, 0.1667, 0.3802], ["N", 0.8333, 0.5, 0.3802], ["N", 0.0, 0.8333, 0.3802], ["N", 1.0, 0.3333, 0.3802], ["H", 0.3333, 1.0, 0.3575], ["H", 0.1667, 0.1667, 0.3575], ["H", 0.3333, 0.5, 0.3575], ["H", 0.5, 0.8333, 0.3575], ["H", 0.6667, 0.6667, 0.3575], ["H", 0.6667, 0.1667, 0.3575], ["H", 0.8333, 0.5, 0.3575], ["H", 0.0, 0.8333, 0.3575], ["H", 1.0, 0.3333, 0.3575], ["Ga", 0.0006, 0.4978, 0.0008], ["Ga", 0.1686, 0.8266, 0.0001], ["Ga", 0.0008, 0.9985, 0.0066], ["Ga", 0.1747, 0.3346, 0.9963], ["Ga", 0.3346, 0.6623, 0.0016], ["Ga", 0.3355, 0.1639, 0.999], ["Ga", 0.5032, 0.5013, 0.9991], ["Ga", 0.6655, 0.829, 0.9988], ["Ga", 0.5, 0.9984, 1.0], ["Ga", 0.6668, 0.3281, 0.0009], ["Ga", 0.8284, 0.6605, 0.9993], ["Ga", 0.8323, 0.1649, 0.9979], ["N", 0.1664, 0.6626, 0.0156], ["N", 0.3319, 0.9973, 0.0142], ["N", 0.1688, 0.1647, 0.014], ["N", 0.3363, 0.4964, 0.0149], ["N", 0.5019, 0.833, 0.0139], ["N", 0.5004, 0.3313, 0.0138], ["N", 0.6675, 0.6654, 0.0147], ["N", 0.8328, 0.9979, 0.0136], ["N", 0.6674, 0.1626, 0.015], ["N", 0.8335, 0.4979, 0.0147], ["N", 0.9992, 0.8286, 0.013], ["N", 0.0036, 0.3297, 0.0122], ["Ga", 0.1666, 0.6659, 0.0584], ["Ga", 0.3336, 0.0002, 0.0576], ["Ga", 0.169, 0.1689, 0.058], ["Ga", 0.3338, 0.4991, 0.0577], ["Ga", 0.5003, 0.8336, 0.0576], ["Ga", 0.5002, 0.3336, 0.0574], ["Ga", 0.6662, 0.666, 0.0578], ["Ga", 0.8312, 0.9999, 0.058], ["Ga", 0.6667, 0.1661, 0.0579], ["Ga", 0.8333, 0.4996, 0.0579], ["Ga", 0.9997, 0.8308, 0.0581], ["Ga", 0.001, 0.3326, 0.0566], ["N", 0.0, 0.5, 0.0723], ["N", 0.1667, 0.8333, 0.0723], ["N", 0.0, 0.0, 0.0723], ["N", 0.1667, 0.3333, 0.0723], ["N", 0.3333, 0.6667, 0.0723], ["N", 0.3333, 0.1667, 0.0723], ["N", 0.5, 0.5, 0.0723], ["N", 0.6667, 0.8333, 0.0723], ["N", 0.5, 0.0, 0.0723], ["N", 0.6667, 0.3333, 0.0723], ["N", 0.8333, 0.6667, 0.0723], ["N", 0.8333, 0.1667, 0.0723], ["Ga", 0.0, 0.5, 0.116], ["Ga", 0.1667, 0.8333, 0.116], ["Ga", 0.0, 0.0, 0.116], ["Ga", 0.1667, 0.3333, 0.116], ["Ga", 0.3333, 0.6667, 0.116], ["Ga", 0.3333, 0.1667, 0.116], ["Ga", 0.5, 0.5, 0.116], ["Ga", 0.6667, 0.8333, 0.116], ["Ga", 0.5, 0.0, 0.116], ["Ga", 0.6667, 0.3333, 0.116], ["Ga", 0.8333, 0.6667, 0.116], ["Ga", 0.8333, 0.1667, 0.116], ["N", 0.1667, 0.6667, 0.1303], ["N", 0.3333, 1.0, 0.1303], ["N", 0.1667, 0.1667, 0.1303], ["N", 0.3333, 0.5, 0.1303], ["N", 0.5, 0.8333, 0.1303], ["N", 0.5, 0.3333, 0.1303], ["N", 0.6667, 0.6667, 0.1303], ["N", 0.8333, 1.0, 0.1303], ["N", 0.6667, 0.1667, 0.1303], ["N", 0.8333, 0.5, 0.1303], ["N", 0.0, 0.8333, 0.1303], ["N", 1.0, 0.3333, 0.1303], ["Ga", 0.1667, 0.6667, 0.174], ["Ga", 0.3333, 1.0, 0.174], ["Ga", 0.1667, 0.1667, 0.174], ["Ga", 0.3333, 0.5, 0.174], ["Ga", 0.5, 0.8333, 0.174], ["Ga", 0.5, 0.3333, 0.174], ["Ga", 0.6667, 0.6667, 0.174], ["Ga", 0.8333, 1.0, 0.174], ["Ga", 0.6667, 0.1667, 0.174], ["Ga", 0.8333, 0.5, 0.174], ["Ga", 0.0, 0.8333, 0.174], ["Ga", 1.0, 0.3333, 0.174], ["N", 0.0, 0.5, 0.1883], ["N", 0.1667, 0.8333, 0.1883], ["N", 0.0, 0.0, 0.1883], ["N", 0.1667, 0.3333, 0.1883], ["N", 0.3333, 0.6667, 0.1883], ["N", 0.3333, 0.1667, 0.1883], ["N", 0.5, 0.5, 0.1883], ["N", 0.6667, 0.8333, 0.1883], ["N", 0.5, 0.0, 0.1883], ["N", 0.6667, 0.3333, 0.1883], ["N", 0.8333, 0.6667, 0.1883], ["N", 0.8333, 0.1667, 0.1883], ["Ga", 0.0, 0.5, 0.232], ["Ga", 0.1667, 0.8333, 0.232], ["Ga", 0.0, 0.0, 0.232], ["Ga", 0.1667, 0.3333, 0.232], ["Ga", 0.3333, 0.6667, 0.232], ["Ga", 0.3333, 0.1667, 0.232], ["Ga", 0.5, 0.5, 0.232], ["Ga", 0.6667, 0.8333, 0.232], ["Ga", 0.5, 0.0, 0.232], ["Ga", 0.6667, 0.3333, 0.232], ["Ga", 0.8333, 0.6667, 0.232], ["Ga", 0.8333, 0.1667, 0.232], ["N", 0.1667, 0.6667, 0.2463], ["N", 0.3333, 1.0, 0.2463], ["N", 0.1667, 0.1667, 0.2463], ["N", 0.3333, 0.5, 0.2463], ["N", 0.5, 0.8333, 0.2463], ["N", 0.5, 0.3333, 0.2463], ["N", 0.6667, 0.6667, 0.2463], ["N", 0.8333, 1.0, 0.2463], ["N", 0.6667, 0.1667, 0.2463], ["N", 0.8333, 0.5, 0.2463], ["N", 0.0, 0.8333, 0.2463], ["N", 1.0, 0.3333, 0.2463], ["H", 0.3333, 1.0, 0.269], ["H", 0.1667, 0.1667, 0.269], ["H", 0.3333, 0.5, 0.269], ["H", 0.5, 0.8333, 0.269], ["H", 0.6667, 0.6667, 0.269], ["H", 0.6667, 0.1667, 0.269], ["H", 0.8333, 0.5, 0.269], ["H", 0.0, 0.8333, 0.269], ["H", 1.0, 0.3333, 0.269], ["O", 0.3199, 0.0407, 0.7149], ["Al", 0.2948, 0.0156, 0.7545], ["Zr", 0.992, 0.1621, 0.7353], ["O", 0.0026, 0.9871, 0.6668], ["O", 0.1548, 0.1586, 0.7116], ["O", 0.5748, 0.0096, 0.7867], ["O", 0.4273, 0.7058, 0.7392], ["O", 0.8048, 0.4958, 0.7135], ["O", 0.8375, 0.4934, 0.8457], ["O", 0.2654, 0.4556, 0.7157], ["O", 0.5016, 0.3852, 0.7179], ["Zr", 0.7882, 0.7852, 0.768], ["O", 0.7097, 0.3166, 0.9055], ["Zr", 0.3226, 0.3316, 0.6914], ["O", 0.3448, 0.8808, 0.7554], ["O", 0.9936, 0.0344, 0.8676], ["O", 0.4915, 0.0152, 0.9591], ["O", 0.9158, 0.9378, 0.8043], ["O", 0.7666, 0.5854, 0.9022], ["Zr", 0.0425, 0.8579, 0.8176], ["Al", 0.4799, 0.0614, 0.7027], ["O", 0.3289, 0.8139, 0.9115], ["O", 0.2169, 0.5231, 0.9046], ["O", 0.1609, 0.8454, 0.6684], ["Al", 0.3656, 0.3372, 0.9436], ["Zr", 0.1958, 0.3747, 0.801], ["O", 0.3004, 0.1616, 0.666], ["Zr", 0.4278, 0.4548, 0.8677], ["O", 0.1964, 0.5332, 0.7742], ["Zr", 0.1697, 0.7114, 0.7705], ["O", 0.6225, 0.96, 0.902], ["O", 0.1992, 0.5122, 0.8393], ["O", 0.4481, 0.3619, 0.9069], ["Zr", 0.7011, 0.4887, 0.8184], ["O", 0.385, 0.445, 0.7716], ["O", 0.8229, 0.6649, 0.6708], ["Al", 0.4827, 0.3702, 0.7573], ["Zr", 0.6542, 0.1329, 0.9321], ["O", 0.6852, 0.3201, 0.9603], ["O", 0.0024, 0.5005, 0.6699], ["O", 0.194, 0.0526, 0.8337], ["O", 0.0315, 0.8647, 0.7105], ["O", 0.1794, 0.3644, 0.6656], ["O", 0.4413, 0.0221, 0.8339], ["Al", 0.1462, 0.4803, 0.6906], ["O", 0.6191, 0.2795, 0.8048], ["O", 0.5087, 0.3073, 0.8565], ["O", 0.3154, 0.6402, 0.962], ["O", 0.8011, 0.1442, 0.9578], ["Zr", 0.7, 0.2042, 0.7705], ["O", 0.2137, 0.3256, 0.9576], ["Al", 0.6618, 0.5026, 0.6904], ["O", 0.7238, 0.0044, 0.8355], ["Zr", 0.842, 0.8684, 0.6988], ["Zr", 0.8047, 0.0213, 0.8792], ["O", 0.6819, 0.8602, 0.6672], ["O", 0.9889, 0.3371, 0.7129], ["O", 0.8496, 0.3999, 0.7695], ["Zr", 0.4125, 0.1679, 0.8217], ["O", 0.1348, 0.9562, 0.9113], ["O", 0.5089, 0.6542, 0.8969], ["Al", 0.8222, 0.5247, 0.7532], ["Zr", 0.0151, 0.6872, 0.6992], ["Zr", 0.3024, 0.9828, 0.9314], ["O", 0.5116, 0.4951, 0.9577], ["O", 0.5319, 0.053, 0.6657], ["O", 0.3089, 0.3185, 0.828], ["O", 0.7351, 0.6954, 0.7243], ["O", 0.8998, 0.2176, 0.8899], ["O", 0.8066, 0.6382, 0.9582], ["O", 0.1461, 0.7234, 0.8162], ["O", 0.3983, 0.1866, 0.7708], ["O", 0.0259, 0.2166, 0.8268], ["O", 0.6396, 0.816, 0.7759], ["O", 0.5079, 0.9158, 0.7078], ["Al", 0.5303, 0.9301, 0.8247], ["O", 0.4653, 0.1072, 0.9054], ["Al", 0.9879, 0.9006, 0.8899], ["O", 0.3194, 0.6514, 0.6709], ["O", 0.3994, 0.7666, 0.8015], ["Al", 0.4953, 0.8424, 0.7676], ["Al", 0.3655, 0.7428, 0.7054], ["O", 0.8574, 0.6802, 0.7988], ["Zr", 0.6669, 0.6815, 0.9287], ["O", 0.658, 0.4896, 0.7691], ["Al", 0.873, 0.0719, 0.8084], ["Al", 0.3257, 0.5348, 0.7498], ["Zr", 0.0803, 0.398, 0.8777], ["Al", 0.5427, 0.2776, 0.8933], ["O", 0.3427, 0.1694, 0.957], ["O", 0.1163, 0.2362, 0.77], ["O", 0.9145, 0.9528, 0.7433], ["Zr", 0.8138, 0.3205, 0.694], ["O", 0.9936, 0.6658, 0.7479], ["O", 0.5805, 0.554, 0.8384], ["O", 0.1813, 0.8142, 0.9594], ["O", 0.6662, 0.8042, 0.9588], ["O", 0.8467, 0.1462, 0.7753], ["Zr", 0.8247, 0.485, 0.9351], ["Al", 0.8974, 0.6032, 0.876], ["Al", 0.4642, 0.7956, 0.8938], ["O", 0.5114, 0.4863, 0.6679], ["O", 0.6414, 0.1873, 0.723], ["Al", 0.2814, 0.6939, 0.8314], ["O", 0.9965, 0.5138, 0.9595], ["O", 0.9914, 0.5518, 0.9004], ["Zr", 0.1839, 0.6403, 0.9348], ["O", 0.6824, 0.3673, 0.6678], ["O", 0.8203, 0.8609, 0.9038], ["O", 0.8013, 0.0335, 0.7096], ["O", 0.429, 0.7942, 0.8553], ["O", 0.2022, 0.3076, 0.8765], ["Al", 0.1406, 0.1717, 0.8486], ["O", 0.7973, 0.1727, 0.6649], ["Al", 0.163, 0.0111, 0.6883], ["O", 0.1516, 0.9088, 0.7779], ["O", 0.1795, 0.6543, 0.7144], ["O", 0.9803, 0.778, 0.8627], ["Al", 0.6672, 0.0001, 0.6833]]}, "definitions": "The barrier for holes is the channel's valence edge less the insulator's, and that for electrons is the insulator's conduction edge less the channel's. By our own rule, the glass's valence edge passes over one filled level for every 20 anions, which in oxides usually puts it 0.2 to 0.7 eV under the highest, and with nitrogen can put it further. Its conduction edge passes over up to as many empty levels that are spread over fewer than ten atoms.", "run_times": ["r²SCAN and HSE06 on the channel's crystal (4 atoms): 11 s on 16 vCPUs (Intel Xeon).", "melt, quench and vibrations of the glass with PET-MAD, 6 runs (110 atoms): 1,083 to 4,447 s each on 4 vCPUs (AMD EPYC, Intel Xeon).", "r²SCAN relaxation of the glass in the DFT code, 6 runs (110 atoms): 102 to 348 s each on 16 vCPUs (AMD EPYC, Intel Xeon).", "levels of the glass in the DFT code, once with HSE06 and twice with dielectric-dependent PBE0, 6 runs (110 atoms): 188 to 1,112 s each on 16 vCPUs (AMD EPYC, Intel Xeon).", "melt and quench of the insulator on the channel with PET-MAD, 10 runs (287 atoms): 659 to 1,828 s each on 16 vCPUs (AMD EPYC, Intel Xeon).", "r²SCAN relaxation of the stack in the DFT code, 10 runs (377 atoms): 297 to 1,353 s each on 16 vCPUs (AMD EPYC, Intel Xeon)."]}